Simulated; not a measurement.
{"formula": "Ni12ZnSi3", "space_group": "P4/mmm", "property": "orbital make-up of the electronic states", "method": {"name": "r²SCAN, with Löwdin's projections of the states", "program": "our DFT code", "known_error": "In our tests on 61 crystals, our DFT code and VASP agreed within 0.05 eV on a centre and 1 point on a share nine times in ten, but another choice of orbitals often changes a share by 10 to 60% of itself, and typically moves a centre by 0.1 eV, or by 0.3 for an early metal's d and 0.7 for a metal's p."}, "notes": ["Our DFT code projects the states on free atoms' orbitals, made orthogonal by Löwdin's method, and our own script averages over energy, so counts and shares are approximate.", "A shell's centre is the mean energy of the middle 80% of its filled states, over all its element's atoms, and its marks are the means around their 10% and 90% points. Its count includes its share of the bonds, so a formally empty shell has one too.", "In our tests against measurement (in arXiv:1505.05245 and arXiv:2007.11150), r²SCAN put the d states of Zn and Cd 1.6 to 3.2 eV too high.", "Energies are from the Fermi level, and states are counted down to −12 eV, or −17 for Zn 3d and Si 3p. A shell may have gaps between its marks, so its centre is a mean and needn't be a level. Weight in a distant band can pull a mark far out, and the centre too.", "Densities of states are of both spins, and are converged to about 5%, except beside narrow peaks and in dips. Those at the Fermi level are averaged over about 0.1 eV, so beside a steep edge they take in its tail.", "The rest of the states lies in shells that aren't named, such as most elements' outer s, or in no orbital, as between the atoms. Most metals' empty p shells aren't projected on, so their neighbours' counts and shares take in part of that weight.", "The remaining notes are on the crystal's structure and ground state.", "r²SCAN can give a metal moments that are too large, or that the real one lacks, and can choose the wrong order."], "caution": "The crystal's structure or ground state is in some doubt; see the notes after the results.", "values": {"filled_shells": {"Ni 3d": {"electrons_per_atom": 8.9, "centre_eV": -2.14, "lower_mark_eV": -4.2, "upper_mark_eV": -0.7}, "Zn 3d": {"electrons_per_atom": 10.0, "centre_eV": -7.21, "lower_mark_eV": -7.4, "upper_mark_eV": -6.3}, "Si 3p": {"electrons_per_atom": 3.0, "centre_eV": -5.1, "lower_mark_eV": -7.6, "upper_mark_eV": -2.2}}, "states_at_the_fermi_level_per_eV_per_atom": 0.57, "mean_states_per_eV_per_atom_in_ranges_from_the_fermi_level": {"−1.5 to 0 eV": 1.81, "−0.3 to 0 eV": 0.62, "0 to 0.3 eV": 0.51, "0 to 1.5 eV": 0.43}, "shares_at_the_fermi_level_percent": {"Ni 3d": 89, "Si 3p": 3, "the rest": 7}, "states_at_the_fermi_level_per_eV_per_atom_of_its_element": {"Ni 3d": 0.68, "Zn 3d": 0.014, "Si 3p": 0.11}}, "structure": {"cell": {"a": 3.481, "c": 13.94}, "sites": [["Ni", "1a", 0, 0, 0], ["Ni", "1b", 0, 0, 0.5], ["Ni", "2g", 0, 0, 0.2539], ["Ni", "4i", 0, 0.5, 0.1302], ["Ni", "4i", 0, 0.5, 0.3762], ["Zn", "1c", 0.5, 0.5, 0], ["Si", "1d", 0.5, 0.5, 0.5], ["Si", "2h", 0.5, 0.5, 0.2498]], "relaxed_in": "r²SCAN", "starting_structure": "a calculated one from the Alexandria database"}, "ground_state": {"method": "r²SCAN", "program": "our DFT code", "energy_above_hull_meV_per_atom": 7, "magnetic_order": "ferromagnetic", "kind_of_order_is_decided_in_this_method": false}, "notes_on_the_results": {"notes": ["Within 1.5 eV of the Fermi level the density of states, per eV and atom and averaged over about 0.1 eV, is highest (2.92) at −1.35 eV. It stays above half of that from −1.83 to −0.63 eV, which reaches beyond those 1.5 eV. Within 1.5 eV of the Fermi level it is lowest (0.34) at +0.45 eV.", "The remaining notes are on the crystal's structure and ground state.", "The magnetic order is undecided, since the lowest states are too close to rank with confidence."]}, "run_times": {"this_property": ["Our DFT code, r²SCAN single point with density of states (16 atoms, 300 k-points, 1,805-point k-mesh for the density of states, spin-polarised): 74 s on 16 vCPUs (AMD EPYC)."]}}